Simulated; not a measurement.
{"formula": "Ga0.938Fe0.062P", "space_group": "F-43m", "property": "random alloy", "of": {"alloy": "Ga1-xFexP", "x": 0.062}, "method": {"name": "r²SCAN on a special quasirandom cell of 64 atoms, at 0 K and without the entropy of mixing; the gap is HSE06's without spin–orbit coupling, from that cell's highest filled level to its lowest empty one", "program": "The DFT code, and icet 4.0 for the arrangement", "known_error": "In our tests on 44 magnetic insulators of 3d metals, HSE06 missed the measured gap, mostly an edge of absorption, by 0.7 eV on average, and was usually too wide."}, "notes": ["The gap is that of one small arrangement, whose outermost levels may lie on a few atoms, so it can differ in a larger cell.", "In our tests two codes' mixing energies differed by up to 1.3 meV per atom, which here would be 0.04 eV in the interaction parameter.", "The cell's spins were started in the antiferromagnetic order that was found for FeP. No other start was tried, so a lower state may exist, and a real alloy's spins may be disordered. The mixing energy is taken from each end member's own lowest state, which for GaP has no moments.", "Without a U, r²SCAN's gap in a compound with moments on an open d shell can be several times too narrow, or missing.", "HSE06 can hold up the moments of an open d shell, and open a false gap in a compound that is really a metal, or make a real gap far too wide.", "r²SCAN can choose the wrong magnetic order for an end member, or give one to a crystal that really has none.", "The cell holds only 2 Fe atoms, so it is a rough stand-in for a random alloy.", "The distances are means over each shared site's 4 nearest atoms.", "r²SCAN puts the magnetic metals Cr, Fe and Co too low in energy beside many of their compounds, so one that has been made can seem unstable, most of all where that element is among its competing phases. In our tests, the formation energies of CoSb, Co₂P, Zr₂Co, HfCo₂, FeGe, FeSi and Cr₃Si lay about 0.1 to 0.2 eV per atom above measured ones, but those of Pt's alloys with Cr or Fe (CrPt₃, FePt, FePt₃ and Fe₃Pt) lay about as far below."], "caution": "Some of these results are doubtful; see the notes after them.", "values": {"band_gap_eV": 1.59, "mixing_energy_meV_per_atom": 9.7, "interaction_parameter_eV_per_shared_site": 0.332, "formation_energy_eV_per_atom": -0.478, "net_spin_moment_μB_per_atom": 0.0, "mean_sizes_of_spin_moments_in_atomic_spheres_μB": {"Fe": 3.35}, "density_g_per_cm3": 4.1, "volume_Å3_per_atom": 20.2, "volume_above_vegards_law_percent": 0.8, "mean_nearest_neighbour_distances_Å": {"Ga–P": 2.36, "Fe–P": 2.33}}, "structure": {"cell": {"a": 5.447}, "sites": [[{"Ga": 0.938, "Fe": 0.062}, "4a", 0, 0, 0], ["P", "4c", 0.25, 0.25, 0.25]], "relaxed_in": "r²SCAN", "starting_structure": "one between the relaxed GaP and FeP, both begun in the structure of GaP, which is a measured one from the Crystallography Open Database"}, "ground_state": {"method": "r²SCAN", "program": "dft", "energy_above_hull_meV_per_atom": 43}, "notes_on_the_results": {"notes": ["FeP relaxes far from this structure, into space group I-4m2, and the mixing energy and Vegard's law are taken from that form.", "By a learned potential, FeP would distort in this structure and gain 203 meV per atom. Its energy and volume leave that out, while the alloy's cell was free to distort, so the mixing energy may be too low, and the departure from Vegard's law may be the distortion's.", "Among measured and predicted phases the hull is of GaP (F-43m) and FeP (Pnma), and lies 33 meV per atom below those end members.", "The structure is the supercell's average, in GaP's symmetry, and the atoms lie up to 0.05 Å from its sites. A learned potential took the relaxation's first steps, and DFT finished it.", "The formation energy is relative to α-Ga, ferromagnetic bcc Fe and black P (measured enthalpies usually start from red P or else from white P, which lies higher)."]}, "run_times": {"this_property": ["r²SCAN single point, 2 runs (2 atoms): 5 s (1,024 k-points) and 6 s (6×6×6 k-mesh, spin-polarised) on 4 vCPUs (Intel Xeon).", "r²SCAN relaxation (2 atoms, 6×6×6 k-mesh, 4 steps): 5 s on 4 vCPUs (Intel Xeon).", "r²SCAN single point with band energies, 3 runs (2 atoms, 6×6×6 k-mesh): from 4 s (bands at 69 k-points) to 5 s (bands at 13 k-points) on 4 vCPUs (Intel Xeon), summing to 13 s.", "The learned potential PET-OMat, first guess at the structure, which DFT may not use (2 atoms): 13 s on 4 vCPUs (AMD EPYC).", "r²SCAN single point, 23 runs: from 3 s (2 atoms, 12×12×12 k-mesh, light settings) to 30 s (8 atoms, 600 k-points, spin-polarised) on 4 vCPUs (Intel Xeon), summing to 3.9 min.", "r²SCAN single point (64 atoms, 72 k-points, spin-polarised): 3.5 min on 16 vCPUs (AMD EPYC).", "r²SCAN relaxation, 11 runs: from 5 s (2 atoms, 11×11×11 k-mesh, 2 steps) to 40 s (4 atoms, 576 k-points, spin-polarised, 6 steps) on 4 vCPUs (Intel Xeon), summing to 2.9 min.", "r²SCAN relaxation, 5 runs (spin-polarised): from 13 s (4 atoms, 3,584 k-points, 5 steps) to 6.6 min (64 atoms, 36 k-points, 4 steps) on 16 vCPUs, summing to 7.9 min.", "r²SCAN single point with band energies, 3 runs (spin-polarised): from 10 s (4 atoms, 3,150 k-points, bands at 288 k-points) to 6.2 min (64 atoms, 72 k-points, bands at 106 k-points) on 16 vCPUs (AMD EPYC), summing to 9.8 min.", "The learned potential PET-OMat, relaxations of the shaken end members, with the choice of their supercell (64 atoms): 90 s on 4 vCPUs (Intel Xeon).", "icet and the learned potential PET-OMat, search for a special quasirandom structure, and its relaxation to start DFT from (64 atoms): 39 s on 4 vCPUs (Intel Xeon).", "HSE06 single point with band energies (64 atoms, 4 k-points, bands at 3 k-points, spin-polarised): 8.1 min on 32 vCPUs (Intel Xeon).", "Together these used 11 vCPU-hours.", "Its runs, timed or not, include those on its pure end members."]}}